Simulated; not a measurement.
{"fragment": "CH2CHCHN(CH2)CH2", "formula": "C5H8N", "face": "NiSi₂(111)", "about": "Part of a network of reactions for the thermal atomic layer deposition of NiSi2 on itself. The slab was cut from the crystal at rev-vdW-DF2's lattice (a = 5.437 Å), and is 10.9 Å thick, with its lowest 50% of atoms held and Si outermost. In rev-vdW-DF2 it had the lowest surface energy of 18 endings of 9 low-index faces that aren't polar, each in its smallest cell, at chemical potentials midway between those of the film's equilibria with its two neighbouring solids. In rev-vdW-DF2's tests of this slab with Cl, CO and an adatom, a finer k-mesh than the energies' moved an energy of adsorption by up to 0.02 eV (2.5%), a wider cell (where the site was the same) by 0.009 eV (1.1%), and more held layers by 0.01 eV (1.2%), where the percentages are of those energies' mean size.", "method": "Plane-wave PAW DFT. rev-vdW-DF2 made the structures and vibrations, from starts that learned potentials proposed, and r²SCAN+rVV10, optB88-vdW and RPBE are single points on those structures. optB88-vdW is close kin to rev-vdW-DF2, so their agreement shows little, and RPBE has no dispersion, so it binds large fragments too weakly. A star marks what is adsorbed. Each fragment is alone in its cell on a clean face, where a film that grows is crowded and rough. Energies are electronic, with no zero-point energy unless they say so. The slab is Ni36Si72, with its lowest 54 atoms held, in a cell of 1.15 nm² by 27.5 Å, with a dipole correction. Its k-mesh is 2×2 shifted for structures and 3×3 shifted for energies, which are extrapolated from a Gaussian smearing of 0.2 eV. Each energy had a search for lower electronic states. rev-vdW-DF2's also tested for a magnet, and the other methods have spin only where it found one. Free molecules and solids were relaxed in rev-vdW-DF2 too, in cells and meshes of their own, and each method has one cutoff for them and the slab. Atoms count as bonded within 1.22 times the sum of their covalent radii plus 0.1 Å, and hollows of different stacking aren't told apart. Wavenumbers are with the slab held still, so by the reduced mass the stretch of a bond to one of its atoms is too low, by up to about half where that atom is much the lighter.", "search": "The learned potential PET-MAD relaxed 112 starts, which were made by docking it at random sites. It then tried 96 changes to the lowest. Another learned potential relaxed 144 more starts. DFT relaxed 4 of the proposed structures.", "known_errors": ["Against 9 binding energies of H, O and small molecules on Ru, Rh and Ir, derived from measurements, the mean absolute error was 0.33 eV (29% of the mean size) in rev-vdW-DF2, 0.49 (43%) in r²SCAN+rVV10, 0.33 (29%) in optB88-vdW and 0.29 (25%) in RPBE. In rev-vdW-DF2, all of them were too strong. RPBE's error is mostly that of NH₃ and two alkanes, which it binds too weakly or not at all. In rev-vdW-DF2, 7 differences between them of over 0.2 eV (0.61 on average) were 25% off, and 100% had the right sign. So rev-vdW-DF2 missed our pass mark (0.2 eV and 25%, with differences under 50% off and 85% right in sign). Trends between faces are barely tested. No measured case had a halogen, a precursor or a large ligand, or was on Mo or a compound.", "A random 75 early fragments were searched again, about three times as hard and from another seed. In rev-vdW-DF2 that found a state over 0.1 eV lower (3% of a mean formation energy) in 6 of them, by at most 0.8 eV. The larger ones among them had had about 50 to 65 starts on PET-MAD, where later ones have 112."], "first_starts_that_became_something_else_on_PET-MAD": {"cyclo[CH2CH2N(CHCHCH2)]*": 4, "cyclo[CH(CHCH2)CH2N(CH2)]*": 1}, "formation_energy_eV": {"reaction": "5 CH4(g) + NH3(g) → CH2CHCHN(CH2)CH2* + 7.5 H2(g)", "rev-vdW-DF2": 4.94, "r²SCAN+rVV10": 5.46, "optB88-vdW": 4.83, "RPBE": 6.97, "range": "2.14 eV, 39% of their mean size (0.63 eV without RPBE)", "signs": "agree"}, "in_rev-vdW-DF2": {"bonded": "C to 1 Si (×3)", "bonds_to_the_slab_Å": {"C1–Si(s)": [1.95], "C9–Si(s)": [2.0], "C12–Si(s)": [2.02]}, "own_bonds_Å": {"C1–C4": 1.48, "C4–C6": 1.35, "C6–N8": 1.38, "N8–C9": 1.45, "N8–C12": 1.44}, "bader_charge_e": -1.44, "bader_charges_e": {"C1": -0.57, "C4": -0.05, "C6": 0.35, "N8": -1.06, "C9": -0.19, "C12": -0.17}, "work_function_eV": {"clean": 4.74, "with_it": 4.29}, "largest_move_of_a_slab_atom_Å": 0.2, "poses_and_their_eV_above_it_on_the_structures_mesh": [["C to 1 Si (×3)", 0.0], ["C to 1 Si (×3)", 0.02], ["C to 1 Si (×3)", 0.08]], "structure_Å": "C1 0.00 0.00 1.97; H2 -0.78 -0.66 2.39; H3 -0.29 1.05 2.11; C4 1.38 -0.33 2.39; H5 2.14 0.44 2.28; C6 1.72 -1.64 2.51; H7 0.93 -2.39 2.60; N8 2.98 -2.18 2.36; C9 2.94 -3.56 1.93; H10 2.27 -4.12 2.60; H11 3.94 -4.02 1.95; C12 4.06 -1.30 1.98; H13 5.02 -1.83 2.06; H14 4.08 -0.44 2.67; Si(s) 0.13 -0.37 0.07; Si(s) 2.23 -3.77 0.06; Si(s) 4.03 -0.57 0.10"}, "run_times": ["a search for a fragment's poses with the learned potential PET-MAD (122 atoms): 702 s on 16 vCPUs (AMD EPYC).", "relaxations with a learned potential, and not DFT (122 atoms): 30 s on one shared H100.", "rev-vdW-DF2 relaxation of a slab, 5 runs (108 to 122 atoms): 33 to 184 s each on 16 vCPUs (AMD EPYC, Intel Xeon).", "rev-vdW-DF2 single point on a slab, with a search for lower electronic states, 3 runs (108 to 122 atoms): 26 to 360 s each on 16 vCPUs (AMD EPYC).", "r²SCAN+rVV10 single point on a slab, with a search for lower electronic states, 2 runs (108 to 122 atoms): 128 to 207 s each on 16 vCPUs (AMD EPYC).", "optB88-vdW single point on a slab, with a search for lower electronic states, 2 runs (108 to 122 atoms): 47 to 82 s each on 16 vCPUs (AMD EPYC).", "RPBE single point on a slab, with a search for lower electronic states, 2 runs (108 to 122 atoms): 42 to 45 s each on 16 vCPUs (AMD EPYC).", "rev-vdW-DF2 force constants of an adsorbate by finite differences in the DFT code, 3 runs (122 atoms): 435 to 1,091 s each on 16 vCPUs (AMD EPYC, Intel Xeon)."]}